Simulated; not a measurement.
{"formula": "Ba5P2O2", "space_group": "Ima2", "property": "phonon spectrum", "method": {"name": "harmonic phonons by finite displacements in r²SCAN+rVV10", "program": "The DFT code for the forces and phonopy 4.13 for the interpolation, with our own scripts for the force constants and sums", "known_error": "In our tests of r²SCAN on insulators without moments, the highest optical frequency at Γ, without any longitudinal shift, was typically 1.3% from the measured one (91 crystals) and the entropy at 298 K 1.2% (62), with nine in ten within about 6 and 4%, but one soft polar mode was 30% too low."}, "notes": ["The force constants are from frozen waves at 5 distinct wavevectors, on a superlattice that is at least 14 Å across.", "The LO–TO splitting is from Born charges and ε∞ found by perturbation theory with r²SCAN.", "The optical frequencies at Γ are without the shift of the longitudinal modes.", "The sums over the modes are given whether or not the crystal survives to each temperature, and leave out anharmonicity and thermal expansion.", "An instability between the calculated wavevectors could be missed, as could a weak one to a uniform strain.", "The Debye temperature is that of a Debye spectrum with the same mean frequency, and can lie far from the usual one, which rests on the sound waves.", "The dispersion's lines are in the reciprocal axes of the conventional cell, and run from Γ up to the wave that doubles the primitive cell. A point with * is interpolated, which is least sure for the lowest branches, and can make a real mode imaginary. At ζ = 0 the longitudinal modes have their shift for that direction.", "Wavevectors q are in the reciprocal axes of the conventional cell. After ≡ comes the shortest equivalent one.", "The remaining notes are on the crystal's structure and ground state.", "The gap in r²SCAN+rVV10 is typically 20 to 30% too narrow, by our tests."], "structure": {"cell": {"a": 20.496, "b": 7.504, "c": 7.192}, "sites": [["Ba", "4b", 0.25, 0.1206, 0], ["Ba", "8c", 0.0138, 0.2443, 0.1445], ["Ba", "8c", 0.1409, 0.5624, 0.9267], ["P", "8c", 0.1085, 0.5199, 0.3866], ["O", "4a", 0, 0, 0.4008], ["O", "4b", 0.25, 0.0676, 0.3553]], "relaxed_in": "r²SCAN+rVV10", "starting_structure": "a calculated one from the Alexandria database"}, "values": {"has_imaginary_modes": false, "highest_frequency_cm-1": 392, "optical_frequencies_at_gamma_cm-1": [10, 44, 45, 49, 49, 53, 55, 57, 65, 71, 73, 77, 78, 80, 81, 87, 87, 87, 97, 104, 108, 110, 112, 117, 123, 128, 129, 137, 139, 141, 154, 155, 164, 166, 173, 174, 181, 187, 189, 191, 228, 231, 236, 240, 268, 300, 313, 339, 364, 365, 382], "highest_longitudinal_frequency_at_gamma_cm-1": 392, "frequencies_at_zone_boundary_cm-1": {"q = (0, 0, 1) ≡ (1, 0, 0)": [11, 25, 26, 36, 41, 46, 50, 53, 53, 57, 60, 65, 66, 67, 72, 76, 79, 80, 82, 84, 94, 97, 107, 108, 111, 111, 114, 118, 128, 135, 140, 141, 146, 154, 156, 162, 170, 170, 175, 188, 189, 193, 229, 230, 237, 240, 248, 258, 302, 313, 345, 365, 383, 390], "q = (1/2, 1/2, 0)": [22, 32, 34, 36, 41, 43, 44, 48, 54, 56, 56, 60, 67, 72, 74, 74, 82, 84, 87, 90, 93, 98, 98, 100, 104, 110, 115, 125, 134, 136, 141, 141, 145, 146, 147, 154, 179, 183, 185, 186, 195, 204, 205, 216, 232, 268, 306, 308, 310, 324, 335, 340, 353, 361], "q = (1/2, 0, 1/2)": [30, 30, 37, 37, 43, 43, 48, 48, 54, 54, 63, 63, 67, 67, 77, 77, 86, 86, 92, 92, 94, 94, 96, 96, 108, 108, 117, 117, 136, 136, 147, 147, 159, 159, 165, 165, 175, 175, 177, 177, 193, 193, 203, 203, 264, 264, 313, 313, 318, 318, 331, 331, 354, 354], "q = (0, 1/2, 1/2)": [30, 36, 36, 37, 45, 48, 51, 52, 53, 56, 60, 63, 67, 69, 70, 70, 77, 78, 84, 84, 91, 96, 100, 100, 102, 103, 112, 119, 124, 134, 146, 149, 151, 155, 156, 156, 182, 184, 187, 196, 198, 202, 203, 214, 250, 252, 255, 261, 324, 325, 340, 344, 374, 377]}, "dispersion_cm-1": {"(ζ, 0, 0)": {"ζ = 0": [0, 0, 0, 11, 44, 45, 49, 49, 53, 55, 57, 65, 71, 74, 77, 78, 80, 81, 87, 87, 91, 97, 104, 109, 110, 112, 117, 123, 129, 130, 139, 141, 149, 153, 155, 164, 166, 173, 174, 186, 189, 191, 228, 231, 236, 240, 250, 268, 300, 313, 339, 365, 382, 392], "ζ = 1/2*": [11, 15, 16, 29, 43, 44, 48, 50, 51, 54, 61, 66, 68, 72, 74, 77, 79, 83, 83, 85, 91, 97, 105, 110, 111, 111, 117, 117, 128, 137, 138, 140, 150, 151, 156, 163, 168, 172, 174, 187, 188, 192, 228, 231, 236, 240, 249, 263, 301, 313, 342, 365, 382, 391], "ζ = 1": [11, 25, 26, 36, 41, 46, 50, 53, 53, 57, 60, 65, 66, 67, 72, 76, 79, 80, 82, 84, 94, 97, 107, 108, 111, 111, 114, 118, 128, 135, 140, 141, 146, 154, 156, 162, 170, 170, 175, 188, 189, 193, 229, 230, 237, 240, 248, 258, 302, 313, 345, 365, 383, 390]}, "(0, ζ, 0)": {"ζ = 0": [0, 0, 0, 10, 44, 45, 49, 49, 54, 55, 57, 65, 71, 73, 77, 78, 80, 81, 87, 87, 88, 97, 104, 108, 110, 112, 117, 123, 128, 129, 137, 140, 141, 153, 155, 166, 173, 174, 181, 187, 189, 191, 206, 228, 231, 240, 254, 294, 300, 339, 342, 364, 365, 382], "ζ = 1/2*": [22, 31, 33, 36, 43, 43, 45, 47, 53, 55, 57, 59, 69, 70, 73, 75, 84, 86, 87, 88, 94, 95, 100, 100, 102, 111, 114, 127, 132, 139, 140, 142, 144, 146, 147, 154, 180, 182, 185, 187, 195, 204, 204, 215, 232, 268, 306, 308, 310, 324, 331, 345, 353, 361], "ζ = 1": [11, 25, 26, 36, 41, 46, 50, 53, 53, 57, 60, 65, 66, 67, 72, 76, 79, 80, 82, 84, 94, 97, 107, 108, 111, 111, 114, 118, 128, 135, 140, 141, 146, 154, 156, 162, 170, 170, 175, 188, 189, 193, 229, 230, 237, 240, 248, 258, 302, 313, 345, 365, 383, 390]}, "(0, 0, ζ)": {"ζ = 0": [0, 0, 0, 10, 45, 45, 49, 49, 53, 55, 57, 65, 71, 73, 77, 78, 80, 81, 87, 87, 87, 97, 105, 108, 110, 112, 117, 124, 128, 137, 139, 141, 153, 155, 164, 166, 166, 173, 181, 181, 187, 189, 191, 230, 236, 236, 268, 289, 313, 322, 339, 364, 365, 382], "ζ = 1/2*": [28, 31, 37, 38, 41, 44, 48, 49, 50, 55, 61, 63, 65, 73, 73, 81, 84, 86, 89, 92, 93, 94, 96, 101, 103, 108, 114, 124, 130, 140, 144, 148, 158, 161, 164, 166, 173, 177, 177, 180, 187, 198, 201, 203, 259, 269, 314, 314, 317, 320, 323, 340, 349, 356], "ζ = 1": [11, 25, 26, 36, 41, 46, 50, 53, 53, 57, 60, 65, 66, 67, 72, 76, 79, 80, 82, 84, 94, 97, 107, 108, 111, 111, 114, 118, 128, 135, 140, 141, 146, 154, 156, 162, 170, 170, 175, 188, 189, 193, 229, 230, 237, 240, 248, 258, 302, 313, 345, 365, 383, 390]}}, "density_of_states": {"bin_width_cm-1": 20, "percent_of_modes": [1, 6, 13, 11, 11, 8, 5, 9, 4, 8, 4, 1, 3, 2, 1, 3, 3, 3, 3, 0]}, "mean_frequency_cm-1": 145, "mean_frequency_by_element_cm-1": {"Ba": 85, "P": 171, "O": 269}, "debye_temperature_of_the_mean_frequency_K": 278, "widest_gap_cm-1": 0, "zero_point_energy_meV_per_atom": 27.0, "vibrational_free_energy_meV_per_atom": {"50 K": 26, "100 K": 19, "200 K": -6, "298 K": -43, "600 K": -199, "1000 K": -464}, "vibrational_entropy_J_per_K_mol_atoms": {"50 K": 7.4, "100 K": 17.2, "200 K": 31.1, "298 K": 40.3, "600 K": 57.2, "1000 K": 69.9}, "isochoric_heat_capacity_J_per_K_mol_atoms": {"50 K": 10.6, "100 K": 17.5, "200 K": 22.2, "298 K": 23.6, "600 K": 24.6, "1000 K": 24.8}, "isochoric_specific_heat_at_298_K_J_per_g_K": 0.272, "mean_on_site_force_constant_N_per_m": {"Ba": 76, "P": 58, "O": 76}, "rms_displacement_along_one_axis_at_298_K_Å": {"Ba": 0.133, "P": 0.132, "O": 0.141}, "rms_displacement_along_one_axis_at_0_K_Å": {"Ba": 0.044, "P": 0.061, "O": 0.071}, "rms_displacement_by_axis_at_298_K_Å": {"Ba": {"a": 0.127, "b": 0.134, "c": 0.138}, "P": {"a": 0.119, "b": 0.134, "c": 0.143}, "O": {"a": 0.169, "b": 0.119, "c": 0.128}}}, "ground_state": {"method": "r²SCAN+rVV10", "program": "dft", "energy_above_hull_meV_per_atom": 20, "magnetic_order": "none"}, "notes_on_the_results": {"notes": ["The zone's boundary is listed only where a wave doubles the cell. The softest mode there has 98% of its kinetic energy on Ba. Ba moves furthest.", "The spectrum has no gap wider than 6 cm⁻¹."]}, "run_times": {"this_property": ["r²SCAN+rVV10 single point, 129 runs: from 16 s (18 atoms, 64 k-points) to 51 s (36 atoms, 32 k-points) on 16 vCPUs, summing to 70 min.", "r²SCAN DFPT permittivity and Born charges with their ground state (18 atoms, 48 k-points, further k-points of its own for the field's response): 54 s on 16 vCPUs (AMD EPYC).", "phonopy, phonon spectrum and thermal properties from given force constants (18 atoms): 10 s on 4 vCPUs (Intel Xeon).", "phonopy, phonon density of states from given force constants (18 atoms): 4 s on 4 vCPUs (Intel Xeon).", "phonopy, phonon dispersion from given force constants (18 atoms): 2 s on 4 vCPUs (Intel Xeon).", "Together these used 19 vCPU-hours."]}}